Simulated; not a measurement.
{"formula": "MoCrCo", "space_group": "Imma", "property": "a calculation that gave no result", "of": {"calculation": "small strains"}, "method": {"name": "small strains, for the crystal as relaxed in r²SCAN", "program": "The DFT code for the ground state"}, "notes": ["The remaining notes are on the crystal's structure and ground state.", "r²SCAN puts the magnetic metals Cr, Fe and Co too low in energy beside many of their compounds, so one that has been made can seem unstable, most of all where that element is among its competing phases.", "r²SCAN can give a metal moments that are too large, or that the real one lacks, and can choose the wrong order."], "caution": "The crystal's structure or ground state is in some doubt; see the notes after the results.", "structure": {"cell": {"a": 4.615, "b": 4.839, "c": 6.707}, "sites": [["Mo", "4e", 0, 0.25, 0.6253], ["Cr", "4c", 0.25, 0.25, 0.25], ["Co", "4a", 0, 0, 0]], "relaxed_in": "r²SCAN", "starting_structure": "a calculated one from the Alexandria database"}, "ground_state": {"method": "r²SCAN", "program": "dft", "energy_above_hull_meV_per_atom": 171, "magnetic_order": "antiferromagnetic"}, "notes_on_the_results": {"notes": ["A strained cell's electrons did not reach self-consistency.", "The remaining notes are on the crystal's structure and ground state.", "In its magnetic order, a distortion strains the crystal by up to 0.3%, which is averaged out in the structure that is given."]}, "run_times": {"this_calculation": ["r²SCAN relaxation in a fixed cell for the elastic constants, 7 runs (6 atoms, 2,940 k-points, spin-polarised): from 79 s to 3.1 min (both of those: 3 steps) on 16 vCPUs, summing to 16 min.", "r²SCAN relaxation in a fixed cell for the elastic constants, with its SCF unconverged, 4 runs (6 atoms, 2,940 k-points, spin-polarised): 12 to 46 min each on 16 vCPUs, summing to 2.1 h.", "Together these used 38 vCPU-hours."]}}